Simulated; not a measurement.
{"material": "amorphous Al₅₄Hf₄₆ oxynitride with 5% N", "nominal_atomic_percent": {"Al": 20.09, "Hf": 17.11, "N": 3.14, "O": 59.66}, "how_its_cells_were_made": "The learned potential PET-MAD-S 1.6 cooled 6 melts of about 99 atoms (starting temperature 4000 to 4500 K) at 88 to 99 K/ps, with its pressure corrected to DFT's, to 45% of their starting temperature, and then to 300 K in a few ps. VASP, in r²SCAN+rVV10 without spin, then relaxed each glass's atoms and volume at 0 K. Springs kept the hot anions from pairing. So fast a quench leaves more disorder than a real glass has, and the composition may really crystallise or unmix.", "cell": "Number 1 of 6. One cell's values scatter about the glass's.", "atoms_in_the_cell": {"Al": 21, "Hf": 17, "N": 3, "O": 61}, "structure": {"method": "A learned potential's quench, last relaxed in r²SCAN+rVV10 by our DFT code.", "cubic_cell_side_angstrom": 10.576, "positions_angstrom": {"Al": [[8.08, 8.67, 7.56], [7.54, 7.54, 0.2], [8.67, 4.55, 10.25], [2.9, 3.97, 0.31], [7.29, 5.17, 2.08], [9.55, 6.82, 2.08], [10.17, 9.14, 9.37], [1.25, 6.63, 0.1], [8.8, 1.36, 3.34], [2.71, 6.29, 6.17], [4.65, 3.93, 6.96], [7.13, 10.09, 9.71], [0.7, 1.2, 4.7], [4.48, 1.28, 0.06], [0.01, 6.52, 5.13], [7.31, 2.28, 6.07], [0.65, 3.84, 9.22], [9.86, 1.46, 0.05], [6.14, 3.48, 4.26], [2.47, 8.54, 8.83], [10.46, 9.91, 1.65]], "Hf": [[2.42, 7.71, 2.73], [9.32, 1.1, 7.72], [5.25, 0.87, 7.9], [5.63, 4.31, 9.79], [1.91, 9.1, 6.04], [5.4, 6.9, 3.74], [0.35, 3.82, 5.87], [8.78, 9.02, 4.09], [5.91, 9.51, 5.61], [0.12, 4.04, 2.5], [4.67, 7.3, 0.55], [2.03, 1.6, 8.17], [8.28, 5.05, 7.32], [5.78, 9.9, 2.34], [2.92, 4.18, 3.75], [3.78, 1.18, 5.01], [5.33, 7.42, 7.95]], "N": [[1.0, 5.0, 4.09], [6.36, 9.38, 7.96], [4.43, 8.22, 2.44]], "O": [[4.47, 0.48, 1.56], [0.87, 7.87, 9.45], [7.13, 4.13, 0.72], [1.07, 5.82, 6.44], [5.83, 1.17, 5.83], [8.97, 2.98, 6.58], [7.96, 9.36, 5.88], [4.12, 8.31, 9.42], [4.15, 5.38, 0.22], [6.5, 9.04, 0.52], [4.84, 10.3, 4.08], [9.93, 3.4, 0.37], [8.81, 6.28, 0.4], [5.98, 0.84, 9.85], [9.48, 7.16, 3.83], [9.61, 9.67, 7.77], [7.47, 4.19, 8.93], [1.38, 3.54, 7.57], [2.98, 7.59, 7.36], [9.76, 1.05, 1.79], [2.07, 2.74, 9.85], [2.06, 0.01, 4.75], [1.61, 5.08, 10.08], [7.62, 0.04, 3.05], [3.59, 0.74, 9.18], [2.02, 2.5, 4.68], [3.64, 4.84, 5.72], [4.91, 5.4, 7.98], [4.45, 3.01, 0.33], [2.65, 7.47, 0.71], [0.45, 1.37, 6.46], [7.39, 1.33, 7.54], [4.56, 2.83, 3.96], [8.55, 0.66, 9.73], [6.34, 5.02, 3.54], [2.1, 3.72, 1.92], [10.57, 1.96, 9.0], [10.21, 2.59, 3.87], [8.97, 5.06, 2.56], [6.23, 6.74, 9.76], [8.45, 8.56, 9.55], [1.21, 9.22, 2.52], [3.71, 5.88, 3.08], [5.28, 7.53, 5.79], [0.64, 6.39, 1.74], [1.74, 9.92, 7.97], [0.23, 10.3, 10.54], [2.62, 7.55, 4.83], [5.22, 2.94, 8.35], [0.15, 8.3, 5.61], [6.31, 3.82, 6.05], [6.75, 8.44, 3.87], [9.88, 0.16, 4.23], [7.56, 2.43, 4.22], [4.05, 10.13, 6.51], [3.58, 2.14, 6.83], [7.61, 6.93, 7.39], [6.58, 6.75, 1.75], [9.78, 4.87, 8.73], [9.22, 8.61, 1.8], [9.41, 5.28, 5.72]]}}, "density": {"method": "The volume that VASP's r²SCAN+rVV10 gave after the learned potential's quench.", "known_error": "It was 4% from the measured density (root mean square) in 45 oxide glasses and dense films.", "g_per_cm3": 6.48}, "thermal_conductivity": {"method": "Calculated by the harmonic theory of Allen and Feldman, in r²SCAN+rVV10 without spin, by our plane-wave PAW DFT code. That relaxed the cell's atoms again at its volume, to 0.003 eV/Å, and found its force constants by perturbation theory, at 500 eV and Γ. They were interpolated to 4×4×4 wavevectors, with the long-ranged forces of the Born charges. A mode's diffusivity sums its couplings to the others by the heat flux, and we gave that sum's delta function a Gaussian's standard deviation of 1.3 meV, which is four spacings of the lower half of the modes. The modes have Bose–Einstein statistics, and the structure is frozen at every temperature. Anharmonicity, the long free paths of sound waves, any electrons' heat and a film's interfaces are left out.", "known_error": "It usually reads low, and it failed its check on films. For about 55 bulk oxide glasses at room temperature, it gave a median 0.8 of the measured value, and 0.65 to 1.1 for eight in ten. About a quarter of those were measured as diffusivities, which we multiplied by our own heat capacities. For 19 oxide and nitride films the median was 0.8 too, but that range was 0.5 to 1.6, and it predicted the changes between one laboratory's films no better than assuming none. In–Zn and In–Ga–Zn oxides read 0.45 to 0.75, and no oxide of Hf or Zr could be checked. Other temperatures are nearly unchecked, and the cold values can be much lower still, as Si₃N₄'s was at 100 K.", "at_300_k_w_per_m_k": 0.895, "along_x_y_and_z_at_300_k_w_per_m_k": [0.899, 0.92, 0.865], "by_temperature_w_per_m_k": {"100 K": 0.365, "150 K": 0.546, "200 K": 0.695, "250 K": 0.81, "300 K": 0.895, "400 K": 1.01, "500 K": 1.07, "600 K": 1.11}}, "dielectric_response": {"method": "Perturbation theory in r²SCAN+rVV10 by our DFT code, on a shifted 2×2×2 mesh, with the ions' part from the harmonic modes at Γ. One soft mode can dominate that part in a cell.", "known_error": "These weren't themselves checked against measurements. In 356 oxide cells both constants were a median 2% above those of a method in VASP, whose static constant erred by about 25% against measured oxides. That one was 1.6 to 1.8 times too high for five of nine films with much La or Zr, and only 0.4 to 0.6 of the four highest measured constants, those of Nb₂O₅, SrTa₂O₆, LaLuO₃ and a bismuth borate.", "electronic_dielectric_constant": 3.68, "static_dielectric_constant": 14.3, "mean_born_charges_e": {"Al": 2.93, "Hf": 4.62, "N": -2.79, "O": -2.16}}, "run_times": ["r²SCAN+rVV10 relaxation, perturbation theory with a field and Allen–Feldman sums in our DFT code (102 atoms): 679 s on 16 vCPUs (AMD EPYC)."]}